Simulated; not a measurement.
{"formula": "Cs2Al2As2O7", "space_group": "Imm2", "property": "refractive index and optical absorption", "method": {"name": "r²SCAN by independent particles, moved to HSE06's gap, without excitons, local fields, phonons or spin–orbit coupling", "program": "dft", "known_error": "In our tests on 54 crystals with direct gaps over 1.2 eV, it missed the refractive index measured below the gap by 3% on average, while Abbe numbers were about a quarter too high, and absorption near the edge was often only half the measured."}, "notes": ["Coordinates of k are in the reciprocal axes of the conventional cell.", "The remaining notes are on the crystal's structure and ground state.", "The gap in r²SCAN is typically 20 to 30% too narrow, by our tests."], "values": {"refractive_index_at_long_wavelengths": 1.69, "electronic_permittivity": 2.85, "refractive_index_at_589_nm": 1.71, "refractive_index_at_589_nm_by_polarisation": {"along a": 1.73, "along b": 1.68, "along c": 1.73}, "birefringence_at_long_wavelengths": 0.045, "birefringence_at_589_nm": 0.05, "abbe_number": 39, "onset_of_direct_absorption_at_1_per_μm_eV": 5.25, "onset_above_band_gap_eV": 0.4, "onset_of_direct_absorption_at_10_per_μm_eV": 5.61, "direct_absorption_at_589_nm_per_μm": 0, "efficiency_of_an_ideal_solar_cell_0.5_μm_thick_by_direct_absorption_percent": 0.0}, "structure": {"cell": {"a": 5.485, "b": 10.058, "c": 8.894}, "sites": [["Cs", "2a", 0, 0, 0], ["Cs", "2b", 0, 0.5, 0.1463], ["Al", "4d", 0, 0.162, 0.406], ["As", "4d", 0, 0.2984, 0.7269], ["O", "2a", 0, 0, 0.3429], ["O", "4d", 0, 0.1608, 0.6049], ["O", "8e", 0.2433, 0.2464, 0.8437]], "relaxed_in": "r²SCAN", "starting_structure": "a calculated one from the Materials Project"}, "ground_state": {"method": "r²SCAN", "program": "dft", "energy_above_hull_meV_per_atom": 0, "magnetic_order": "none"}, "notes_on_the_results": {"notes": ["Every transition is moved up by 0.80 eV, which makes the least direct gap 4.94 eV, as in HSE06. The band gap in HSE06 is 4.85 eV, and without phonons nothing is absorbed between the two.", "The transition across r²SCAN's least direct gap, at a point near k = (0, 0, 0.83), is weak: its Kane energy 2|p|²/m is 0.12 eV, as a mean over polarisations (0.00 along a, 0.36 along b and 0.00 along c). The first transition at that point whose mean Kane energy is 1 eV or more lies 0.64 eV higher.", "Direct absorption that is under 1 per μm, but can still matter in a thick piece, begins at the least direct gap of 4.94 eV.", "Some polarisation reaches 1 per μm at 4.99 eV, and at 5.42 eV all of them do, a spread of 0.43 eV. By axis, it is first reached at 5.42 eV along a, 4.99 eV along b and 5.28 eV along c.", "Up to 12 eV, the mean ε₂, smoothed, has peaks of 2.2 at 6.0 eV, 1.9 at 6.8 eV, 2.0 at 8.0 eV and 2.6 at 10.5 eV.", "The onsets share the error of HSE06's gap. In our tests on crystals other than halides to which it gave 4 to 6 eV, HSE06 missed 14 measured band gaps by 0.4 eV on average, nearly always too narrow, and 28 edges of absorption by as much, either way."]}, "run_times": {"this_property": ["HSE06 single point with band energies (13 atoms, 32 k-points, bands at 2 k-points): 51 s on 16 vCPUs (Intel Xeon).", "r²SCAN single point with independent-particle optics, 2 runs (13 atoms, 75 k-points): 22 s (1 k-point for the optics, 27 empty bands) and 2.5 min (49 empty bands) on 4 vCPUs (AMD EPYC).", "Together these used 25 vCPU-minutes."]}}